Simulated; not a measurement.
{"formula": "TiW", "space_group": "Amm2", "property": "Bader charges", "method": {"name": "r²SCAN, with Bader's analysis of the density", "program": "our DFT code", "known_error": "In our tests on over 100 crystals, our DFT code's and VASP's mean charges of an element differed by 0.01 e in the median, and by about 0.3 e at most, in perchlorates, where our DFT code's match a calculation with all the electrons."}, "notes": ["Sites are numbered by element in the order of the structure's list, and are given only where an element's atoms differ by 0.05 e or more.", "A Bader charge is not an oxidation state: in a salt it's usually smaller, and in an alloy it also counts how the atoms share the space.", "Our own script averages the atoms' charges, and gives any maximum of the density on a bond between two like atoms of a non-metal or metalloid to those atoms.", "Electrons between the atoms, as in an electride, count as an atom's unless the density has a maximum there.", "The values leave out spin–orbit coupling."], "values": {"mean_charges_e": {"Ti": 1.01, "W": -1.01}, "charges_of_unlike_sites_e": {"Ti1": 0.96, "Ti2": 1.05, "Ti3": 1.02, "W1": -0.97, "W2": -1.05, "W3": -1.01}, "mean_basin_volumes_Å3": {"Ti": 11.1, "W": 21.0}}, "structure": {"cell": {"a": 4.477, "b": 6.385, "c": 8.997}, "sites": [["Ti", "2a", 0, 0, 0], ["Ti", "2b", 0.5, 0, 0.2334], ["Ti", "4d", 0, 0.2336, 0.7402], ["W", "2a", 0, 0, 0.4856], ["W", "2b", 0.5, 0, 0.7443], ["W", "4e", 0.5, 0.2465, 0.4894]], "relaxed_in": "r²SCAN", "starting_structure": "a calculated one from the Open Quantum Materials Database"}, "ground_state": {"method": "r²SCAN", "program": "our DFT code", "energy_above_hull_meV_per_atom": 45, "magnetic_order": "none"}, "run_times": {"this_property": ["Our DFT code, r²SCAN single point with Bader charges (8 atoms, 672 k-points): 54 s on 4 vCPUs (AMD EPYC)."]}}